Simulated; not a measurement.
{"formula": "Rb2Fe2I7", "space_group": "Cm", "property": "Bader charges", "method": {"name": "r²SCAN+U+rVV10 (U = 2.5 eV on Fe), with Bader's analysis of the density", "program": "our DFT code", "known_error": "In our tests on over 100 crystals, our DFT code's and VASP's mean charges of an element differed by 0.01 e in the median, and by about 0.3 e at most, in perchlorates, where our DFT code's match a calculation with all the electrons."}, "notes": ["Sites are numbered by element in the order of the structure's list, and are given only where an element's atoms differ by 0.05 e or more.", "A Bader charge is not an oxidation state: in a salt it's usually smaller, and in an alloy it also counts how the atoms share the space.", "Our own script averages the atoms' charges, and gives any maximum of the density on a bond between two like atoms of a non-metal or metalloid to those atoms.", "The values leave out spin–orbit coupling.", "The remaining notes are on the crystal's structure and ground state.", "In our tests on five chlorides and bromides, the gap in r²SCAN with a U was up to 1.5 eV too narrow.", "r²SCAN+U+rVV10 can choose the wrong magnetic order, or give one to a crystal that really has none.", "With a U, an order of the d orbitals can distort a crystal far more than it really does."], "caution": "The crystal's structure or ground state is in some doubt; see the notes after the results.", "values": {"mean_charges_e": {"Rb": 0.85, "Fe": 1.06, "I": -0.55}, "charges_of_unlike_sites_e": {"Fe1": 0.99, "Fe2": 1.14, "I1": -0.59, "I2": -0.52, "I3": -0.5, "I4": -0.6, "I5": -0.5}, "mean_basin_volumes_Å3": {"Rb": 30.6, "Fe": 16.3, "I": 53.2}}, "structure": {"cell": {"a": 12.354, "b": 12.928, "c": 7.04, "beta": 117.19}, "sites": [["Rb", "4b", 0, 0.2171, 0], ["Fe", "2a", 0.203, 0, 0.8191], ["Fe", "2a", 0.7273, 0, 0.0549], ["I", "2a", 0.2276, 0, 0.2025], ["I", "2a", 0.4924, 0, 0.881], ["I", "2a", 0.7866, 0, 0.7507], ["I", "4b", 0.1715, 0.1831, 0.6549], ["I", "4b", 0.3069, 0.3352, 0.2763]], "relaxed_in": "r²SCAN+U+rVV10 (U = 2.5 eV on Fe)", "starting_structure": "a calculated one from the Alexandria database"}, "ground_state": {"method": "r²SCAN+U+rVV10", "program": "our DFT code", "energy_above_hull_meV_per_atom": 77, "magnetic_order": "ferromagnetic", "kind_of_order_is_decided_in_this_method": false}, "notes_on_the_results": {"notes": ["The basins leave out 7% of the cell, where the density is under 0.001 electrons per bohr³.", "The remaining notes are on the crystal's structure and ground state.", "The crystal's relaxation moved far from the starting structure.", "The crystal's relaxation began in space group C2/m with 11 atoms in the primitive cell, and didn't keep that symmetry."]}, "run_times": {"this_property": ["Our DFT code, r²SCAN+U+rVV10 single point with Bader charges (11 atoms, 96 k-points, spin-polarised): 2.5 min on 16 vCPUs (Intel Xeon)."]}}